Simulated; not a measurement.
{"formula": "Ba2NBr", "space_group": "R-3m", "property": "band gap under pressure", "method": {"name": "r²SCAN+rVV10, from cells of slightly less and more volume with the shape and atoms relaxed, at 0 K", "program": "dft", "known_error": "In our tests of r²SCAN on nine mostly stiff crystals without moments, the gap's dE/d ln V was on average 1.0 eV from the measured one and its dE/dP 7 meV per GPa, though a soft crystal's error per GPa can be many times that."}, "notes": ["The remaining notes are on the crystal's structure and ground state.", "A real form can lie above another if it is made at high pressure or temperature. DFT can also misrank two forms, as r²SCAN puts rutile above anatase, and hcp Co above bcc.", "The gap in r²SCAN+rVV10 is typically 20 to 30% too narrow, by our tests."], "structure": {"cell": {"a": 4.11, "c": 23.607}, "sites": [["Ba", "6c", 0, 0, 0.2714], ["N", "3a", 0, 0, 0], ["Br", "3b", 0, 0, 0.5]], "relaxed_in": "r²SCAN+rVV10", "starting_structure": "a calculated one from the Materials Project"}, "values": {"gap_slope_with_pressure_meV_per_GPa": -52.1, "gap_slope_with_log_volume_eV": 2.31, "least_direct_gap_slope_with_log_volume_eV": 2.31, "hydrostatic_bulk_modulus_GPa": 44.4}, "ground_state": {"method": "r²SCAN+rVV10", "program": "dft", "energy_above_hull_meV_per_atom": 7, "band_gap_eV": 1.22, "magnetic_order": "none"}, "notes_on_the_results": {"notes": ["With 2% less and more volume (steps of 0.02 in ln V), and the shape and atoms relaxed, the pressure changes by +0.93 and −0.85 GPa, which is a bulk modulus of 44.4 GPa. Each 1% of volume changes a by 0.38% and c by 0.25%.", "The r²SCAN+rVV10 gap changes by −48 meV when squeezed and by +45 meV when stretched, so dE/d ln V is 2.31 eV and dE/dP is −52.1 meV per GPa.", "The gap stays direct, so the least direct gap has nearly the same slope.", "The remaining notes are on the crystal's structure and ground state.", "The crystal lies 7 meV per atom above another structure of this formula, one from our own calculations in space group P-3m1."]}, "run_times": {"this_property": ["r²SCAN+rVV10 relaxation in a fixed cell, 5 runs (4 atoms, 392 k-points): from 6 s (1 step) to 16 s (3 steps) on 4 vCPUs (AMD EPYC), summing to 48 s.", "r²SCAN+rVV10 single point with band energies, 3 runs (4 atoms, 100 k-points, bands at 39 k-points): 5 to 6 s each on 4 vCPUs (AMD EPYC), summing to 16 s.", "Together these used 4.3 vCPU-minutes."]}}